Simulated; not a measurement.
{"series": "Ions by the loss of CO from Ir(CO)ₙ(NO), in the gas", "what_changes": "the number of CO ligands, n", "about": "These values are gathered from the members' own records, and the series may have further members that aren't given here. A pair of members is compared in the methods that have both. The methods disagree on it if two put it in opposite orders, each by more than any stated margin, and it's otherwise too close to tell if one is within that margin. Signs are counted likewise. A percentage is null where the mean size is within the margin. Agreement between methods doesn't show that they're right.", "quantities": [{"quantity": "the threshold at 0 K of dissociative ionisation, in eV", "methods_and_checks": ["A threshold is the least energy that an electron has to bring for the parts at rest, with no barrier or resonance calculated, and a negative one means that the step gives out energy. Single points in PySCF, in a triple-zeta basis with diffuse functions (quadruple zeta for CCSD(T)), on ωB97X-D3(BJ) structures, with a shared spin–orbit shift and, unless the value is vertical, zero-point energy. A member may never have been made. Each ion has the lowest form that any start reached. Other isomers weren't searched for, and may lie lower. The check that follows covers only the members that are marked as within it. On 16 measured thresholds of dissociative ionisation (of halomethanes, three hydrides and three carbonyls), ωB97M-V is off by a mean of 0.25 eV (2.1%), which passes the limit of 3% that was set beforehand, as do its trends."], "members": [{"member": "e⁻ + Ir(CO)(NO) → Ir(NO)⁺ + CO + 2 e⁻", "note": "ωB97M-V is 0.51 eV from CCSD(T) for this value, so the main value is unsure. The spin–orbit shift, which is only rough for a transition metal's ions, is 0.34 eV for this value. Its own record has more doubts.", "ωB97M-V": 10.23, "PBE0-D3(BJ)": 10.9, "r²SCAN-D4": 11.22, "B2GP-PLYP-D3(BJ)": 11.43, "CCSD(T)": 10.74}, {"member": "e⁻ + Ir(CO)2(NO) → Ir(CO)(NO)⁺ + CO + 2 e⁻", "note": "In the reference determinant of CCSD(T), Ir(CO)(NO)⁺ is a mixture of spins (⟨S²⟩ is 0.98, against 0.75 for a pure doublet), which makes CCSD(T) and B2GP-PLYP-D3(BJ) less sure.", "ωB97M-V": 10.0, "PBE0-D3(BJ)": 10.42, "r²SCAN-D4": 10.62, "B2GP-PLYP-D3(BJ)": 10.88, "CCSD(T)": 10.24}, {"member": "e⁻ + Ir(CO)3(NO) → Ir(CO)2(NO)⁺ + CO + 2 e⁻", "note": "ωB97M-V lies 0.44 eV outside the other functionals' range for this value, so the main value is unsure. In smaller compounds of transition metals where it did so, CCSD(T) usually lay towards the others.", "ωB97M-V": 9.61, "PBE0-D3(BJ)": 10.05, "r²SCAN-D4": 10.33, "B2GP-PLYP-D3(BJ)": 10.64}], "agreement": {"margin": 0.05, "all methods": {"on_each_member's_sign": {"agree": 3, "disagree": 0}, "on_each_pair's_order": {"agree": 3, "disagree": 0}}, "PBE0-D3(BJ) against ωB97M-V": {"on_each_member's_sign": {"agree": 3, "disagree": 0}, "on_each_pair's_order": {"agree": 3, "disagree": 0}, "mean_difference": 0.51, "mean_absolute_difference_as_percent_of_the_mean_size": 5.1, "mean_absolute_difference_in_changes_between_members_as_percent_of_their_mean_size": 40.3}, "r²SCAN-D4 against ωB97M-V": {"on_each_member's_sign": {"agree": 3, "disagree": 0}, "on_each_pair's_order": {"agree": 3, "disagree": 0}, "mean_difference": 0.777, "mean_absolute_difference_as_percent_of_the_mean_size": 7.8, "mean_absolute_difference_in_changes_between_members_as_percent_of_their_mean_size": 59.7}, "B2GP-PLYP-D3(BJ) against ωB97M-V": {"on_each_member's_sign": {"agree": 3, "disagree": 0}, "on_each_pair's_order": {"agree": 3, "disagree": 0}, "mean_difference": 1.04, "mean_absolute_difference_as_percent_of_the_mean_size": 10.4, "mean_absolute_difference_in_changes_between_members_as_percent_of_their_mean_size": 51.6}, "CCSD(T) against ωB97M-V": {"on_each_member's_sign": {"agree": 2, "disagree": 0}, "on_each_pair's_order": {"agree": 1, "disagree": 0}, "mean_difference": 0.375, "mean_absolute_difference_as_percent_of_the_mean_size": 3.7, "mean_absolute_difference_in_changes_between_members_as_percent_of_their_mean_size": 117.4}}}, {"quantity": "the threshold at 0 K of dissociative attachment, with the electron on what remains, in eV", "methods_and_checks": ["A threshold is the least energy that an electron has to bring for the parts at rest, with no barrier or resonance calculated, and a negative one means that the step gives out energy. Single points in PySCF, in a triple-zeta basis with diffuse functions (quadruple zeta for CCSD(T)), on ωB97X-D3(BJ) structures, with a shared spin–orbit shift and, unless the value is vertical, zero-point energy. A member may never have been made. Each ion has the lowest form that any start reached. Other isomers weren't searched for, and may lie lower. Thresholds of attachment aren't checked against measurements."], "members": [{"member": "e⁻ + Ir(CO)(NO) → Ir(NO)⁻ + CO", "ωB97M-V": 0.97, "PBE0-D3(BJ)": 1.25, "r²SCAN-D4": 1.37, "B2GP-PLYP-D3(BJ)": 1.28, "CCSD(T)": 0.84}, {"member": "e⁻ + Ir(CO)2(NO) → Ir(CO)(NO)⁻ + CO", "note": "In ωB97M-V, Ir(CO)(NO)⁻ is a mixture of spins (⟨S²⟩ is 0.90, against 0.75 for a pure doublet), and no energy is corrected for that.", "ωB97M-V": 0.09, "PBE0-D3(BJ)": 0.19, "r²SCAN-D4": 0.19, "B2GP-PLYP-D3(BJ)": 0.61, "CCSD(T)": 0.04}, {"member": "e⁻ + Ir(CO)3(NO) → Ir(CO)2(NO)⁻ + CO", "note": "In the reference determinant of B2GP-PLYP-D3(BJ), Ir(CO)2(NO)⁻ is a mixture of spins (⟨S²⟩ is 1.06, against 0.75 for a pure doublet), which makes B2GP-PLYP-D3(BJ) less sure.", "ωB97M-V": -0.89, "PBE0-D3(BJ)": -0.78, "r²SCAN-D4": -0.73, "B2GP-PLYP-D3(BJ)": -0.22}], "agreement": {"margin": 0.05, "all methods": {"on_each_member's_sign": {"agree": 2, "disagree": 0, "too_close_to_tell": 1}, "on_each_pair's_order": {"agree": 3, "disagree": 0}}, "PBE0-D3(BJ) against ωB97M-V": {"on_each_member's_sign": {"agree": 3, "disagree": 0}, "on_each_pair's_order": {"agree": 3, "disagree": 0}, "mean_difference": 0.163, "mean_absolute_difference_as_percent_of_the_mean_size": 25.1, "mean_absolute_difference_in_changes_between_members_as_percent_of_their_mean_size": 9.7}, "r²SCAN-D4 against ωB97M-V": {"on_each_member's_sign": {"agree": 3, "disagree": 0}, "on_each_pair's_order": {"agree": 3, "disagree": 0}, "mean_difference": 0.22, "mean_absolute_difference_as_percent_of_the_mean_size": 33.8, "mean_absolute_difference_in_changes_between_members_as_percent_of_their_mean_size": 16.1}, "B2GP-PLYP-D3(BJ) against ωB97M-V": {"on_each_member's_sign": {"agree": 3, "disagree": 0}, "on_each_pair's_order": {"agree": 3, "disagree": 0}, "mean_difference": 0.5, "mean_absolute_difference_as_percent_of_the_mean_size": 76.9, "mean_absolute_difference_in_changes_between_members_as_percent_of_their_mean_size": 19.4}, "CCSD(T) against ωB97M-V": {"on_each_member's_sign": {"agree": 1, "disagree": 0, "too_close_to_tell": 1}, "on_each_pair's_order": {"agree": 1, "disagree": 0}, "mean_difference": -0.09, "mean_absolute_difference_as_percent_of_the_mean_size": 17.0, "mean_absolute_difference_in_changes_between_members_as_percent_of_their_mean_size": 9.1}}}]}